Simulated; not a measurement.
{"formula": "Sn3GeSe4", "space_group": "Pmn2_1", "property": "band gap", "method": {"name": "HSE06, without phonons or spin–orbit coupling, but for the values that name the coupling", "program": "dft", "known_error": "In our tests on 27 semiconductors to which it gave under 1 eV, HSE06 missed the measured gap by 0.2 eV on average."}, "notes": ["HSE06's band edges were sought on its k-mesh, at points where the ground state's bands lie at or near their edges, and where its own levels pointed to a narrower gap. So a place that symmetry doesn't fix is usually taken from those bands, and is only rough.", "The change that spin–orbit coupling makes to the gap is from HSE06 made self-consistent with it.", "In our tests on 16 gaps under 4 eV, HSE06 with the coupling was 0.2 eV narrower than measured on average, and it can be 1 eV narrower in an ionic crystal.", "Coordinates of k are in the reciprocal axes of the conventional cell.", "The remaining notes are on the crystal's structure and ground state.", "The ground state's two gaps alone don't show whether spin–orbit coupling has inverted the bands."], "caution": "The crystal's structure or ground state is in some doubt; see the notes after the results.", "structure": {"cell": {"a": 11.83, "b": 5.971, "c": 5.974}, "sites": [["Sn", "2a", 0, 0.2412, 0], ["Sn", "4b", 0.2498, 0.7526, 0.0022], ["Ge", "2a", 0, 0.7867, 0.4833], ["Se", "2a", 0, 0.2181, 0.5234], ["Se", "2a", 0, 0.7676, 0.0514], ["Se", "4b", 0.2446, 0.7547, 0.5251]], "relaxed_in": "r²SCAN+rVV10", "starting_structure": "a calculated one from the Alexandria database"}, "values": {"band_gap_eV": 0.48, "gap_type": "direct", "valence_top_at": "near k = (0.19, 0.5, 0.47)", "conduction_bottom_at": "near k = (0.19, 0.5, 0.47)", "least_direct_gap_eV": 0.48, "band_gap_with_spin_orbit_eV": 0.31, "least_direct_gap_with_spin_orbit_eV": 0.31}, "ground_state": {"method": "r²SCAN+rVV10", "program": "dft", "energy_above_hull_meV_per_atom": 55, "band_gap_eV": 0.37, "band_gap_with_spin_orbit_eV": 0.21, "magnetic_order": "none"}, "notes_on_the_results": {"notes": ["The remaining notes are on the crystal's structure and ground state.", "Another structure of this formula, one from OQMD in space group Pm, lies 41 meV per atom below the crystal."]}, "run_times": {"this_property": ["HSE06 single point with band energies (16 atoms, 75 k-points, bands at 6 k-points): 72 s on 32 vCPUs (Intel Xeon).", "HSE06 single point with band energies, 2 runs (16 atoms, bands at 4 k-points): 31 s (8 k-points) and 48 s (24 k-points) on 16 vCPUs (AMD EPYC).", "HSE06+SOC single point with band energies, 4 runs (16 atoms, 24 k-points): from 5.8 min (bands at 3 k-points) to 9.7 min (bands at 10 k-points) on 32 vCPUs (AMD EPYC), summing to 34 min.", "Together these used 19 vCPU-hours."]}}